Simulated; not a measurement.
{"formula": "YCr4Cm3O12", "space_group": "Pm", "property": "Bader charges", "method": {"name": "r²SCAN+U (U = 1 eV on Cr), with Bader's analysis of the density", "program": "our DFT code", "known_error": "In our tests on over 100 crystals, our DFT code's and VASP's mean charges of an element differed by 0.01 e in the median, and by about 0.3 e at most, in perchlorates, where our DFT code's match a calculation with all the electrons."}, "notes": ["A Bader charge is not an oxidation state: in a salt it's usually smaller, and in an alloy it also counts how the atoms share the space.", "Our own script averages the atoms' charges, and gives any maximum of the density on a bond between two like atoms of a non-metal or metalloid to those atoms.", "The values leave out spin–orbit coupling.", "The remaining notes are on the crystal's structure and ground state.", "Nearly all the compounds of Cm from which the hull is built are copies of like elements' compounds, so a missing competing phase is likelier than usual.", "In our tests on oxides, the gap in r²SCAN with a U missed measured ones by 0.5 eV on average, and was about as often too wide as too narrow.", "With spin–orbit coupling a gap in r²SCAN+U is usually too narrow, so it needn't be nearer the real one than the gap without.", "r²SCAN+U can choose the wrong magnetic order, or give one to a crystal that really has none."], "caution": "The crystal's structure or ground state is in some doubt; see the notes after the results.", "values": {"mean_charges_e": {"Y": 2.24, "Cr": 1.85, "Cm": 2.11, "O": -1.33}, "mean_basin_volumes_Å3": {"Y": 12.2, "Cr": 7.4, "Cm": 16.0, "O": 11.4}}, "structure": {"cell": {"a": 5.352, "b": 7.658, "c": 5.541, "beta": 89.94}, "sites": [["Y", "1a", 0.0017, 0, 0.0016], ["Cr", "2c", 0.0176, 0.2482, 0.5625], ["Cr", "2c", 0.5166, 0.2478, 0.0632], ["Cm", "1a", 0.53, 0, 0.5078], ["Cm", "1b", 0.0302, 0.5, 0.1163], ["Cm", "1b", 0.503, 0.5, 0.6188], ["O", "1a", 0.106, 0, 0.5974], ["O", "1a", 0.4139, 0, 0.0865], ["O", "1b", 0.6049, 0.5, 0.0413], ["O", "1b", 0.9283, 0.5, 0.5382], ["O", "2c", 0.2198, 0.2949, 0.8575], ["O", "2c", 0.3159, 0.2954, 0.359], ["O", "2c", 0.7237, 0.2001, 0.7721], ["O", "2c", 0.8187, 0.1968, 0.2636]], "relaxed_in": "r²SCAN+U (U = 1 eV on Cr)", "starting_structure": "a guess, made by putting other elements into another crystal's structure, with its cell estimated from like compounds, by learned potentials and a fit to DFT's volumes"}, "ground_state": {"method": "r²SCAN+U", "program": "our DFT code", "energy_above_hull_meV_per_atom": 2, "magnetic_order": "ferrimagnetic", "kind_of_order_is_decided_in_this_method": false}, "notes_on_the_results": {"notes": ["The remaining notes are on the crystal's structure and ground state.", "The magnetic order is undecided, since the lowest states are too close to rank with confidence.", "The gap depends on the order: in r²SCAN+U and on the same k-points, another state, with opposed spins and no net moment, has a gap that is 0.13 eV narrower."]}, "run_times": {"this_property": ["Our DFT code, r²SCAN+U single point with Bader charges (20 atoms, 192 k-points, spin-polarised): 4.0 min on 16 vCPUs (Intel Xeon)."]}}